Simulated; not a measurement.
{"formula": "Y2RhSi2", "space_group": "C2/m", "property": "electric field gradients and quadrupole couplings", "method": {"name": "r²SCAN", "program": "dft", "known_error": "In our tests on 74 crystals, none a known magnet or with a U, 83 quadrupole couplings lay typically 10% from the measured ones, but small ones can be far off, and in four salts with nearly degenerate d orbitals Fe's Mössbauer splittings were mostly 1.6 to 3 times too large."}, "notes": ["The gradients are for atoms at rest. Vzz is the tensor's principal value of largest size. A site's number counts its element's sites in the structure's order.", "The gradients are those of the magnetic state, whose order, uneven filling of the orbitals or slight distortion can give a site a gradient or an asymmetry that the structure's symmetry forbids. Where it makes a site's atoms differ, the largest is given.", "The remaining notes are on the crystal's structure and ground state.", "r²SCAN can give a metal moments that are too large, or that the real one lacks, and can choose the wrong order."], "caution": "Some of these results are doubtful; see the notes after them.", "values": {"sites": {"Y1": {"Vzz_1e21_V_per_m2": -1.0, "asymmetry": 0.87}, "Y2": {"Vzz_1e21_V_per_m2": -3.73, "asymmetry": 0.4}, "Rh": {"Vzz_1e21_V_per_m2": 4.68, "asymmetry": 0.72, "Vzz_axis": "at 85° to its shortest bond (to Si)"}, "Si1": {"Vzz_1e21_V_per_m2": 2.67, "asymmetry": 0.8}, "Si2": {"Vzz_1e21_V_per_m2": 2.83, "asymmetry": 0.79}}}, "structure": {"cell": {"a": 10.628, "b": 4.199, "c": 10.064, "beta": 119.04}, "sites": [["Y", "4i", 0.0031, 0, 0.1776], ["Y", "4i", 0.1861, 0, 0.6043], ["Rh", "4i", 0.2714, 0, 0.1205], ["Si", "4i", 0.3576, 0, 0.9352], ["Si", "4i", 0.4943, 0, 0.6231]], "relaxed_in": "r²SCAN", "starting_structure": "a calculated one from the Materials Project"}, "ground_state": {"method": "r²SCAN", "program": "dft", "energy_above_hull_meV_per_atom": 0, "magnetic_order": "ferromagnetic"}, "notes_on_the_results": {"notes": ["By Löwdin's projections, Rh's d orbitals hold 8.37 electrons, and dxy + dx²−y² − (dxz + dyz)/2 − dz² is +0.06, with z along the axis of Vzz. These counts move charge from anions to cations, so they compare only between sites with like neighbours, and to about 0.03 electron. A positive imbalance makes Vzz more positive, but uneven p orbitals, which aren't counted, often outweigh it.", "At Y1, Y2, Si1 and Si2, a coarser mesh of k-points may change the gradient by up to a quarter, or by 0.04 × 10²¹ V/m² where it is small.", "Where the asymmetry is near 1, Vzz's sign and axis say little."]}, "run_times": {"this_property": ["r²SCAN single point with electric field gradients, 2 runs (10 atoms, spin-polarised): 56 s (1,080 k-points) and 1.7 min (2,160 k-points) on 16 vCPUs (AMD EPYC).", "r²SCAN single point (10 atoms, 576 k-points, spin-polarised): 79 s on 16 vCPUs (AMD EPYC).", "Together these used 64 vCPU-minutes."]}}